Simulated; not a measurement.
{"formula": "C7H6NNaO3S2", "space_group": "P2_12_12_1", "property": "Bader charges", "method": {"name": "r²SCAN+rVV10, with Bader's analysis of the density", "program": "our DFT code", "known_error": "In our tests on over 100 crystals, our DFT code's and VASP's mean charges of an element differed by 0.01 e in the median, and by about 0.3 e at most, in perchlorates, where our DFT code's match a calculation with all the electrons."}, "notes": ["Sites are numbered by element in the order of the structure's list, and are given only where an element's atoms differ by 0.05 e or more.", "A Bader charge is not an oxidation state: in a salt it's usually smaller, and in an alloy it also counts how the atoms share the space.", "Our own script averages the atoms' charges, and gives any maximum of the density on a bond between two like atoms of a non-metal or metalloid to those atoms.", "The remaining notes are on the crystal's structure and ground state.", "The gap in r²SCAN+rVV10 is typically 20 to 30% too narrow, by our tests."], "structure": {"cell": {"a": 4.602, "b": 7.447, "c": 26.122}, "sites": [["Na", "4a", 0.0012, 0.1716, 0.2454], ["C", "4a", 0.0285, 0.3087, 0.4472], ["C", "4a", 0.1048, 0.4413, 0.9023], ["C", "4a", 0.0969, 0.8321, 0.6294], ["C", "4a", 0.0898, 0.4706, 0.4718], ["C", "4a", 0.173, 0.6022, 0.8783], ["C", "4a", 0.1487, 0.2692, 0.3996], ["C", "4a", 0.2244, 0.4034, 0.9499], ["O", "4a", 0.1739, 0.9345, 0.299], ["O", "4a", 0.1988, 0.2489, 0.6873], ["O", "4a", 0.2093, 0.5827, 0.7771], ["N", "4a", 0.1701, 0.9088, 0.6739], ["H", "4a", 0.1141, 0.7119, 0.0347], ["H", "4a", 0.0392, 0.9197, 0.3281], ["H", "4a", -0.0047, 0.4974, 0.5091], ["H", "4a", 0.1744, 0.2783, 0.9691], ["H", "4a", 0.1009, 0.1447, 0.3802], ["H", "4a", 0.1339, 0.0629, 0.8143], ["S", "4a", 0.001, 0.0995, 0.6815], ["S", "4a", 0.2117, 0.6285, 0.6107]], "relaxed_in": "r²SCAN+rVV10", "starting_structure": "a measured one from the Crystallography Open Database"}, "values": {"mean_charges_e": {"Na": 0.9, "C": 0.0, "O": -1.35, "N": -1.47, "H": 0.25, "S": 1.54}, "charges_of_unlike_sites_e": {"C1": -0.03, "C2": 0.0, "C3": 0.27, "C4": -0.04, "C5": -0.23, "C6": 0.02, "C7": 0.0, "O1": -1.24, "O2": -1.39, "O3": -1.4, "H1": 0.08, "H2": 0.59, "H3": 0.07, "H4": 0.08, "H5": 0.1, "H6": 0.6, "S1": 3.12, "S2": -0.04}, "mean_basin_volumes_Å3": {"Na": 8.4, "C": 10.9, "O": 17.7, "N": 16.3, "H": 5.2, "S": 18.7}}, "ground_state": {"method": "r²SCAN+rVV10", "program": "our DFT code", "energy_above_hull_meV_per_atom": 217, "magnetic_order": "none"}, "notes_on_the_results": {"notes": ["The remaining notes are on the crystal's structure and ground state.", "Its volume ends 6% smaller than in the measured structure from which it began. The calculation leaves out thermal and zero-point expansion."]}, "run_times": {"this_property": ["Our DFT code, r²SCAN+rVV10 single point with Bader charges (80 atoms, 48 k-points): 50 s on 16 vCPUs (AMD EPYC)."]}}